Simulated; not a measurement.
{"formula": "Ta3N5", "space_group": "Cmcm", "property": "an insulator's optical gap, which is its quasiparticle gap less the exciton's binding", "method": {"name": "G₀W₀ with the Wannier–Mott model, starting from the crystal as relaxed in r²SCAN", "program": "dft", "as_run": ["Optical gap by G₀W₀, with the Wannier–Mott model in place of the Bethe–Salpeter equation, in the DFT code, from r²SCAN's states on its structure from r²SCAN. Spin–orbit coupling, phonons and the ions' screening are left out."], "by_quantity": ["optical gap: G₀W₀ and the Wannier–Mott model, for the lowest exciton, which may be dark or indirect; estimated for the indirect exciton, with the direct one at 2.41 eV, and with the binding by the Wannier–Mott model"], "in_general": "The lowest singlet exciton's binding energy is taken off G₀W₀'s gap from r²SCAN, which copper can make 1 eV too low. Spin–orbit coupling, phonons and the ions' screening are left out. The result missed 45 measured optical gaps above 3 eV by 0.4 eV on average, against HSE06's 0.8. It was 0.3 eV too high in d⁰ and f⁰ oxides under 5 eV, probably partly because our basis is incomplete, and averaged 0.3 too low above 5 eV. The DFT code calculates the quasiparticle levels and solves the equation. Our own scripts extrapolate both in k-points and basis, subtract the binding from the gap, and use the Wannier–Mott formula for an exciton that is too wide.", "caveats": ["No parameter was fitted to measurement, but r²SCAN is G₀W₀'s usual start here because it came nearest to measured gaps in tests, which may have included this crystal."]}, "notes": ["Optical gap by G₀W₀, with the Wannier–Mott model in place of the Bethe–Salpeter equation, in the DFT code, from r²SCAN's states on its structure from r²SCAN. Spin–orbit coupling, phonons and the ions' screening are left out."], "caution": "Some of these results are doubtful; see the notes after them.", "values": {"optical_gap_by_G₀W₀_and_the_Wannier–Mott_model_in_eV": "2.15 (estimated for the indirect exciton, with the direct one at 2.41 eV, and with the binding by the Wannier–Mott model)", "energy_of_the_lowest_direct_exciton_by_G₀W₀_and_the_Wannier–Mott_model_in_eV": 2.41, "excess_of_the_least_direct_gap_over_the_band_gap_by_G₀W₀_before_the_exciton_in_eV": 0.26, "binding_energy_of_the_exciton_that_the_optical_gap_counts_in_eV": "0.04 (by the Wannier–Mott model)", "band_gap_by_G₀W₀_before_the_exciton_in_eV": 2.19, "is_found_to_have_a_dark_or_weak_lowest_exciton_with_no_bright_line_within_0.4_eV_(counted_as_no_if_its_brightness_isn't_calculated)": false}, "structure": {"cell": {"a": 3.873, "b": 10.261, "c": 10.296}, "sites": [["Ta", "4c", 0, 0.1968, 0.25], ["Ta", "8f", 0, 0.1333, 0.56], ["N", "4c", 0, 0.763, 0.25], ["N", "8f", 0, 0.047, 0.1188], ["N", "8f", 0, 0.3079, 0.0741]], "relaxed_in": "r²SCAN", "starting_structure": "a measured one from the Crystallography Open Database"}, "notes_on_the_results": {"notes": ["Band gap by G₀W₀: 2.19 eV, indirect, from a point near k = (0.29, 0, 0) to the zone-boundary point k = (0, 1, 0). The least direct gap is 2.45 eV, at a point near k = (0, 0.5, 0). Here k is in the reciprocal axes of the conventional cell.", "The bands' curvature at r²SCAN's least direct gap suggests an exciton with a radius of 20 Å, too wide for the equation's k-meshes, so the equation wasn't tried. The Wannier–Mott model stands in, with r²SCAN's masses and an electronic permittivity of 9.43 by perturbation theory. It gives a binding energy of 0.04 eV. These bands suit that model poorly, so the value is rough. The exciton's brightness isn't calculated.", "Optical gap: 2.15 eV, with a numerical error of about 0.07 eV. That is an estimate of the indirect exciton's energy. Only the direct exciton is calculated, which lies at 2.41 eV, and the indirect one is taken to be bound as strongly. Light makes an indirect exciton only with a phonon, so absorption begins weakly.", "Spin–orbit coupling changes r²SCAN's gap by under 0.02 eV, which isn't included."], "on_the_method": {"caveats": ["The bands' curvature at r²SCAN's least direct gap suggests an exciton with a radius of 20 Å, too wide for the equation's k-meshes, so the equation wasn't tried. The Wannier–Mott model stands in, with r²SCAN's masses and an electronic permittivity of 9.43 by perturbation theory. It gives a binding energy of 0.04 eV. These bands suit that model poorly, so the value is rough.", "Optical gap: 2.15 eV, with a numerical error of about 0.07 eV. That is an estimate of the indirect exciton's energy."], "uncertainty_of_the_calculation": {"optical gap": "0.07 eV"}}}, "run_times": {"this_calculation": ["G₀W₀@r²SCAN quasiparticle energies with their ground state, 5 runs (16 atoms): from 34 s (4 k-points, 528 bands, 100 eV screening cutoff) to 9.3 min (24 k-points, 528 bands, 100 eV screening cutoff) on 4 vCPUs (AMD EPYC), summing to 19 min.", "G₀W₀@r²SCAN quasiparticle energies with their ground state (16 atoms, 4 k-points, 2,053 bands, 260 eV screening cutoff): 11 min on 16 vCPUs (Intel Xeon).", "r²SCAN single point with band energies, 3 runs (16 atoms): from 6 s (48 k-points, bands at 2 k-points) to 22 s (180 k-points, bands at 1 k-point) on 4 vCPUs, summing to 38 s.", "r²SCAN single point with band energies (16 atoms, 180 k-points, bands at 53 k-points): 5 s on 16 vCPUs (AMD EPYC).", "r²SCAN DFPT permittivity and Born charges with their ground state (16 atoms, 108 k-points, 864-point k-mesh for the field's response in a reduced basis): 2.6 min on 16 vCPUs (AMD EPYC).", "r²SCAN+SOC single point with band energies (16 atoms, 48 k-points, with a search for the band edges over many further k-points): 3.1 min on 16 vCPUs (Intel Xeon).", "Together these used 5.7 vCPU-hours."]}}